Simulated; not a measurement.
{"formula": "Nb2IrB2", "space_group": "P4/mbm", "property": "relaxed structure and formation energy", "method": {"name": "r²SCAN", "program": "dft", "known_error": "On alloys and other crystals with few anions or none in our tests, it missed measured formation enthalpies by 0.05 eV per atom and volumes by 1.5% on average. Its competing phases and elements may have used any of our builds. Put on one zero, their energies agreed within 0.13 meV per atom in nine of ten, but about one magnetic run in fifty ended in another state."}, "notes": ["A learned potential took the relaxation's first steps, and DFT finished it. No distortion of lower symmetry was looked for, except any that an order of spins or orbitals brings, so the crystal may be unstable against one.", "The values with spin–orbit coupling rest on a further run, with no atom moved. All the others leave it out.", "The hull is built from a list of measured and predicted phases of these elements, in the same method. Most of those were relaxed by a learned potential and then loosely by DFT, which in a few left the potential's cell as it was.", "In our tests the cohesive energies of 22 transition metals missed by 0.4 eV per atom on average, and a compound carries its elements' errors in proportion.", "The states at the Fermi level are averaged over about 0.1 eV.", "The formation energy is relative to bcc Nb, fcc Ir and α-rhombohedral B.", "Our list of phases has no other structure of this formula, so none was compared."], "structure": {"cell": {"a": 5.725, "c": 3.663}, "sites": [["Nb", "4g", 0.174, 0.674, 0], ["Ir", "2b", 0, 0, 0.5], ["B", "4h", 0.3846, 0.8846, 0.5]], "relaxed_in": "r²SCAN", "before_relaxation": {"source": "a calculated one from the Alexandria database", "space_group": "P4/mbm", "cell": {"a": 5.757, "c": 3.686}, "sites": [["Nb", "4g", 0.1748, 0.6748, 0], ["Ir", "2b", 0, 0, 0.5], ["B", "4h", 0.3849, 0.8849, 0.5]]}}, "values": {"formation_energy_eV_per_atom": -0.742, "energy_above_hull_meV_per_atom": 59, "cohesive_energy_eV_per_atom": 7.22, "band_gap_eV": 0.0, "states_at_fermi_level_per_eV_per_atom": 0.66, "unenhanced_sommerfeld_coefficient_mJ_per_K2_per_mol_of_atoms": 1.55, "density_g_per_cm3": 11.05, "volume_Å3_per_atom": 12.01, "magnetic_order": "none", "formation_energy_with_spin_orbit_eV_per_atom": -0.743, "band_gap_with_spin_orbit_eV": 0.0, "states_at_fermi_level_with_spin_orbit_per_eV_per_atom": 0.67, "dimensions_of_bonding": 3, "is_polar": false, "nearest_neighbours_Å": {"B–B": 1.87, "Ir–B": 2.3, "Nb–B": 2.49}, "neighbours": {"Nb": "6 B (4 at 2.49 and 2 at 2.50 Å), 4 Ir at 2.80 Å and 5 Nb (1 at 2.82 and 4 at 2.99 Å)", "Ir": "4 B at 2.30 Å and 8 Nb at 2.80 Å", "B": "1 B at 1.87 Å, 2 Ir at 2.30 Å and 6 Nb (4 at 2.49 and 2 at 2.50 Å)"}, "shortest_distances_of_other_pairs_Å": {"Ir–Ir": 3.66}, "lowest_mixture_of_other_formulas": [{"formula": "Nb5B6", "space_group": "Cmmm", "share_of_atoms": 0.733, "formation_energy_eV_per_atom": -0.842, "structure_is_from": "the Materials Project"}, {"formula": "NbIr3", "space_group": "P6_3/mmc", "share_of_atoms": 0.267, "formation_energy_eV_per_atom": -0.687, "structure_is_by_analogy": true}], "energy_above_that_mixture_meV_per_atom": 59}, "notes_on_the_results": {"notes": ["The NbIr₃ in the mixture lies 9 meV per atom below a measured form, which is in space group Pm-3m (COD 1538111).", "No lower state came from starting with parallel or opposed spins."]}, "run_times": {"relaxation_and_ground_state": ["The learned potential PET-MAD, first guess at the structure, which DFT may not use (10 atoms): 13 s on 4 vCPUs (AMD EPYC).", "r²SCAN single point, 12 runs: from 9 s (10 atoms, 252 k-points, light settings) to 35 s (20 atoms, 150 k-points, spin-polarised, light settings) on 4 vCPUs (Intel Xeon), summing to 3.9 min.", "r²SCAN single point (20 atoms, 144 k-points, spin-polarised, light settings): 14 s on 16 vCPUs (Intel Xeon).", "r²SCAN relaxation (10 atoms, 300 k-points, 5 steps): 20 s on 4 vCPUs (Intel Xeon).", "r²SCAN single point with band energies (10 atoms, 350 k-points, bands at 188 k-points): 5 s on 16 vCPUs (Intel Xeon).", "r²SCAN single point with density of states (10 atoms, 200 k-points, 1,600-point k-mesh for the density of states): 26 s on 4 vCPUs (Intel Xeon).", "r²SCAN+SOC single point with density of states (10 atoms, 200 k-points, 1,600-point k-mesh for the density of states): 18 s on 16 vCPUs (Intel Xeon).", "Together these used 29 vCPU-minutes."]}}